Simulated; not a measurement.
{"formula": "Ca5Zn6", "space_group": "Cmmm", "property": "electric field gradients and quadrupole couplings", "method": {"name": "r²SCAN", "program": "dft", "known_error": "In our tests on 74 crystals, 83 quadrupole couplings of various elements lay typically 10% from the measured ones, and within 25% four times in five, though small ones can be far off."}, "notes": ["The gradients are for atoms at rest. Vzz is the tensor's principal value of largest size. A coupling is the size of eQVzz/h, for the isotope's tabulated quadrupole moment Q (Stone, IAEA, INDC(NDS)-0833, 2021). A site's number counts its element's sites in the structure's order."], "caution": "Some of these results are doubtful; see the notes after them.", "values": {"sites": {"Ca1": {"Vzz_1e21_V_per_m2": -0.47, "asymmetry": 0.97, "isotope": "43Ca", "quadrupole_coupling_size_MHz": 0.461, "highest_NQR_line_MHz": 0.089}, "Ca2": {"Vzz_1e21_V_per_m2": -0.59, "asymmetry": 0.44, "isotope": "43Ca", "quadrupole_coupling_size_MHz": 0.582, "highest_NQR_line_MHz": 0.122}, "Ca3": {"Vzz_1e21_V_per_m2": -0.35, "asymmetry": 0.12, "isotope": "43Ca", "quadrupole_coupling_size_MHz": 0.35, "highest_NQR_line_MHz": 0.075}, "Zn1": {"Vzz_1e21_V_per_m2": 4.75, "asymmetry": 0.38, "Vzz_axis": "along c", "isotope": "67Zn", "quadrupole_coupling_size_MHz": 14.0, "highest_NQR_line_MHz": 4.09}, "Zn2": {"Vzz_1e21_V_per_m2": 5.0, "asymmetry": 0.61, "Vzz_axis": "along c", "isotope": "67Zn", "quadrupole_coupling_size_MHz": 14.8, "highest_NQR_line_MHz": 4.16}, "Zn3": {"Vzz_1e21_V_per_m2": 5.98, "asymmetry": 0.1, "Vzz_axis": "along c", "isotope": "67Zn", "quadrupole_coupling_size_MHz": 17.6, "highest_NQR_line_MHz": 5.28}}}, "structure": {"cell": {"a": 4.422, "b": 30.503, "c": 4.069}, "sites": [["Ca", "2a", 0, 0, 0], ["Ca", "4i", 0, 0.3838, 0], ["Ca", "4j", 0, 0.1947, 0.5], ["Zn", "4i", 0, 0.2727, 0], ["Zn", "4j", 0, 0.084, 0.5], ["Zn", "4j", 0, 0.4592, 0.5]], "relaxed_in": "r²SCAN", "starting_structure": "a calculated one from the Alexandria database"}, "ground_state": {"method": "r²SCAN", "program": "dft", "energy_above_hull_meV_per_atom": 13, "magnetic_order": "none"}, "notes_on_the_results": {"notes": ["At Ca1, Ca2 and Ca3, a coarser mesh of k-points may change the gradient by up to a quarter, or by 0.04 × 10²¹ V/m² where it is small.", "Where the asymmetry is near 1, Vzz's sign and axis say little."]}, "run_times": {"this_property": ["r²SCAN single point with electric field gradients (11 atoms, 720 k-points): 26 s on 16 vCPUs (AMD EPYC).", "r²SCAN single point with electric field gradients (11 atoms, 336 k-points): 38 s on 4 vCPUs (AMD EPYC).", "Together these used 9.5 vCPU-minutes."]}}